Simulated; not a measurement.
{"formula": "CdSbS2Br", "space_group": "C2/m", "property": "lattice thermal conductivity", "of": {"temperature_K": 300}, "method": {"name": "the phonons' Boltzmann equation with three-phonon, four-phonon and isotope scattering, and wave-like tunnelling between branches, on forces from r²SCAN+rVV10", "program": "The DFT code, phono3py 4.13 and FourPhonon 1.3, with our own scripts for the force constants", "known_error": "In our test of r²SCAN near 300 K on 7 crystals with such strongly damped phonons, it was typically a factor of 1.4 from the measured value, and mostly too low."}, "notes": ["The conductivity is a mean over directions, for the perfect lattice as it is at 0 K, whether or not that survives to this temperature.", "The force constants were fitted to the forces in 142 randomly displaced supercells, with Born charges found by perturbation theory with r²SCAN.", "The strongest bonds set the cubic forces' share, which says little of a loosely held atom.", "The carriers' medians are weighted by the heat that each mode carries, and that of the free path needn't be the product of the other two. These medians follow whichever modes still carry the heat, so more scattering can raise them.", "The carriers' speed along a direction is only its part that way, and the figures that name no direction are of the mean.", "Branches are counted from the lowest at each wavevector.", "The phonons' mesh has 1,050 wavevectors, and a listed mode's share of the heat is that of all its equivalent wavevectors together. The modes nearest Γ also stand for the longer waves that the mesh misses, so their shares, and those of the lowest frequencies, depend on the mesh.", "Tunnelling between branches is in the conductivity, and is left out of the shares of the heat and of the medians.", "An element's sites are numbered in the order in which the structure lists them.", "Wavevectors q are in the reciprocal axes of the conventional cell.", "The values leave out spin–orbit coupling.", "The remaining notes are on the crystal's structure and ground state.", "The gap in r²SCAN+rVV10 is typically 20 to 30% too narrow, by our tests."], "caution": "Some of these results are doubtful; see the notes after them.", "structure": {"cell": {"a": 12.91, "b": 3.931, "c": 9.667, "beta": 91.53}, "sites": [["Cd", "2a", 0, 0, 0], ["Cd", "2c", 0, 0, 0.5], ["Sb", "4i", 0.2858, 0, 0.188], ["S", "4i", 0.084, 0, 0.7589], ["S", "4i", 0.3542, 0, 0.9493], ["Br", "4i", 0.3637, 0, 0.575]], "relaxed_in": "r²SCAN+rVV10", "starting_structure": "a measured one from the Crystallography Open Database"}, "values": {"conductivity_W_per_m_K": 1.0, "conductivity_by_axis_W_per_m_K": {"a": 0.76, "b": 1.7, "c": 0.69}, "principal_conductivities_W_per_m_K": [0.63, 0.83, 1.7], "isotopically_pure_conductivity_W_per_m_K": 1.0, "conductivity_in_100_nm_grains_W_per_m_K": 0.89, "conductivity_by_axis_within_one_100_nm_grain_W_per_m_K": {"a": 0.62, "b": 1.5, "c": 0.57}, "frequency_below_which_heat_is_carried_in_100_nm_grains_cm-1": {"50%": 44, "90%": 154}, "percent_of_heat_by_the_lowest_three_branches_in_100_nm_grains": 48, "lattice_thermal_diffusivity_mm2_per_s": 0.65, "isochoric_heat_capacity_MJ_per_m3_K": 1.6, "heat_carriers": {"median_free_path_nm": 8.5, "median_speed_km_per_s": 1.8, "median_lifetime_ps": 5.1, "percent_of_heat_capacity_that_carries_half_the_heat": 1.3}, "heat_carriers_along_the_best_direction": {"median_speed_km_per_s": 1.4, "median_lifetime_ps": 3.6, "percent_of_heat_capacity_that_carries_half_the_heat": 1.8}, "heat_carriers_along_the_worst_direction": {"median_speed_km_per_s": 1.1, "median_lifetime_ps": 10, "percent_of_heat_capacity_that_carries_half_the_heat": 0.3}, "frequency_below_which_heat_is_carried_cm-1": {"50%": 37, "90%": 139}, "percent_of_heat_by_frequency_cm-1": {"0 to 20": 24, "20 to 40": 30, "40 to 60": 18, "60 to 80": 9, "80 to 100": 5, "100 to 120": 3, "120 to 140": 2, "140 to 160": 2, "160 to 180": 1, "180 to 200": 1, "over 200": 5}, "percent_of_heat_by_branch": {"1": 20, "2": 19, "3": 17, "4": 6, "5": 5, "6": 4, "7 to 30": 28}, "modes_that_carry_the_most_heat": [{"branch": 3, "at": "q = (0, 1/15, 0)", "equivalent_wavevectors": 2, "frequency_cm-1": 24, "speed_km_per_s": 4.1, "lifetime_ps": 28, "percent_of_heat": 3.8}, {"branch": 3, "at": "q = (1/5, 0, 0)", "equivalent_wavevectors": 2, "frequency_cm-1": 18, "speed_km_per_s": 3.4, "lifetime_ps": 41, "percent_of_heat": 3.3}, {"branch": 3, "at": "q = (0, 1/15, 1/7)", "equivalent_wavevectors": 4, "frequency_cm-1": 28, "speed_km_per_s": 3.7, "lifetime_ps": 12, "percent_of_heat": 2.1}, {"branch": 1, "at": "q = (0, 0, 1/7)", "equivalent_wavevectors": 2, "frequency_cm-1": 10, "speed_km_per_s": 1.9, "lifetime_ps": 89, "percent_of_heat": 2.1}, {"branch": 1, "at": "q = (1/5, 1/15, 0)", "equivalent_wavevectors": 4, "frequency_cm-1": 15, "speed_km_per_s": 1.9, "lifetime_ps": 34, "percent_of_heat": 1.6}, {"branch": 2, "at": "q = (0, 0, 1/7)", "equivalent_wavevectors": 2, "frequency_cm-1": 10, "speed_km_per_s": 2.0, "lifetime_ps": 56, "percent_of_heat": 1.6}, {"branch": 1, "at": "q = (1/5, 0, 0)", "equivalent_wavevectors": 2, "frequency_cm-1": 10, "speed_km_per_s": 2.0, "lifetime_ps": 49, "percent_of_heat": 1.5}, {"branch": 2, "at": "q = (1/5, 1/15, 0)", "equivalent_wavevectors": 4, "frequency_cm-1": 16, "speed_km_per_s": 2.0, "lifetime_ps": 27, "percent_of_heat": 1.4}], "heat_capacity_weighted_anharmonic_linewidth_percent_of_frequency": 6.3, "cubic_forces_at_classical_thermal_displacements_percent_of_harmonic": 19, "four_phonon_percent_of_heat_carrying_phonons_scattering": 14, "tunnelling_percent_of_conductivity": 22}, "ground_state": {"method": "r²SCAN+rVV10", "program": "dft", "energy_above_hull_meV_per_atom": 0, "magnetic_order": "none"}, "notes_on_the_results": {"notes": ["The direction of the lowest principal value lies 35° from c.", "The conductivity would be 15% higher without four-phonon scattering, and 1% lower in the relaxation-time approximation.", "Our own correction for the longest sound waves, which phono3py's mesh samples poorly, gives 9% of the conductivity.", "The grains' walls are taken to scatter every phonon. The conductivity in grains includes 0.23 W/(m K) of tunnelling, which was calculated again with the walls' scattering added to the modes' widths. The values by axis within one grain include tunnelling.", "Tunnelling isn't calculated again for the mean values without four-phonon scattering and with one isotope of each element, but is held at 0.23 W/(m K).", "By the fitted force constants, the lowest optical mode at Γ is 31 cm⁻¹, moving the atoms mostly along b, with 96% of its kinetic energy on Sb; and the lowest mode of the waves that double the cell, at q = (0, 0, 1/2), is 23 cm⁻¹, moving the atoms mostly along b, with 62% of its kinetic energy on Sb, 23% on Cd (23% on Cd1) and 15% on S. Under 40 cm⁻¹ the fit can be off by tens of cm⁻¹, and can hide a weak instability. A mode can be low because its atoms are heavy, so these shares needn't show which atom is held most loosely.", "At 300 K its phonons are strongly damped. Heat then also shifts their frequencies, which is left out, and can change the value by a third or more.", "The fitted force constants give no imaginary phonon.", "Its harmonic spectrum, by frozen waves, leaves it unsettled whether any mode is imaginary."]}, "run_times": {"this_property": ["Drawing of randomly displaced supercells: 2 s on 4 vCPUs (AMD EPYC).", "r²SCAN+rVV10 single point, 128 runs: from 7 s (40 atoms, 2×2×2 k-mesh) to 37 s (50 atoms, 24 k-points) on 16 vCPUs (AMD EPYC), summing to 26 min.", "r²SCAN+rVV10 single point, 18 runs (30 atoms, 2×2×2 k-mesh): 10 to 19 s each on 4 vCPUs (AMD EPYC), summing to 4.1 min.", "r²SCAN DFPT permittivity and Born charges with their ground state (10 atoms, 81 k-points, further k-points of its own for the field's response): 31 s on 16 vCPUs (AMD EPYC).", "phono3py and FourPhonon, phonon Boltzmann transport with three-phonon scattering and randomly sampled four-phonon processes, after a fit of force constants to given forces (10 atoms, 1,050 three-phonon q-points): 6.6 min on 16 vCPUs (AMD EPYC).", "Together these used 9.1 vCPU-hours."]}}